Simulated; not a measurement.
{"formula": "Mn13Si3", "space_group": "P4mm", "property": "altermagnetism and spin splitting", "method": {"name": "r²SCAN", "program": "dft", "known_error": "Its classing of a given order agreed with a second analysis for all 137 antiferromagnets in our tests, so it is as sure as the calculated order and structure."}, "notes": ["These values belong to the calculated collinear order, which may well not be the real one, and another order would have others.", "The remaining notes are on the crystal's structure and ground state.", "r²SCAN can give a metal moments that are too large, or that the real one lacks, and can choose the wrong order.", "r²SCAN's large moments on Mn made several metals' volumes over 5% too large in our tests."], "caution": "The crystal's structure or ground state is in some doubt; see the notes after the results.", "structure": {"cell": {"a": 5.304, "c": 7.131}, "sites": [["Mn", "1a", 0, 0, 0], ["Mn", "1a", 0, 0, 0.4734], ["Mn", "1b", 0.5, 0.5, 0.5038], ["Mn", "2c", 0.5, 0, 0.9878], ["Mn", "4d", 0.2473, 0.2473, 0.7359], ["Mn", "4d", 0.2571, 0.2571, 0.2426], ["Si", "1b", 0.5, 0.5, 0.9826], ["Si", "2c", 0.5, 0, 0.4899]], "relaxed_in": "r²SCAN", "starting_structure": "a calculated one, made by putting other elements into a structure from the Materials Project or the Crystallography Open Database and relaxing it with the learned potential PET-OMat"}, "values": {"is_altermagnet": false, "largest_spin_moment_within_a_sphere_μB": 3.63}, "ground_state": {"method": "r²SCAN", "program": "dft", "energy_above_hull_meV_per_atom": 60, "magnetic_order": "antiferromagnetic", "kind_of_order_is_decided_in_this_method": false}, "notes_on_the_results": {"notes": ["In the calculated order, spins are opposed in all of the Mn3–Mn5 pairs at 2.52 Å and in all of the Mn2–Mn6 pairs at 2.54 Å. An element's sites are numbered as they come in the structure. The real crystal's pattern can be another.", "It isn't an altermagnet, since a translation takes one spin's atoms to the other's, which makes the two spins' bands the same at every k-point. None of the orders that were searched is one.", "The remaining notes are on the crystal's structure and ground state.", "The crystal's relaxation began in space group Pm-3m with 16 atoms in the primitive cell, and didn't keep that symmetry.", "The magnetic order is undecided, since the lowest states are too close to rank with confidence."]}}